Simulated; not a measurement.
{"formula": "La2IrCl", "space_group": "R-3m", "property": "optical response and colour of a metal", "method": {"name": "r²SCAN+rVV10", "program": "dft", "known_error": "In our tests on 21 metals, its reflectance near 633 nm missed the measured one by 4 percentage points in the median, but by 19 to 28 in copper, TiN and AuAl₂, and in an earlier test by 38 in VN."}, "notes": ["The spectrum is that of independent particles, without local fields or spin–orbit coupling. The free electrons' damping isn't calculated, but taken as 0.1 eV. The transitions between bands are smeared by 0.1 eV, and their lifetimes, which would smooth peaks and dips, are left out.", "A reflectance is a flat surface's at normal incidence, and the colour is that of its mirror reflection in daylight. They and ε are means over polarisations. The film is free-standing and has that mean ε, and the sunlight is AM1.5G. The sphere is far smaller than the wavelength, and a value for a range is a mean over photon energy. The dip is the lowest clear local minimum from 390 to 750 nm, and its place is only rough.", "r²SCAN+rVV10 misplaces the f levels of La, so the transitions from or to them are unreliable.", "The lowest plasmon is taken as the first energy at which ε₁ rises through zero with an ε₂ under 2, or under 5 if that zero is sharp. The strongest peak of energy loss can lie far higher. Over 8 eV ε₁ often grazes zero, so the plasmon can be many eV wide, and another zero could have counted. Its energy hasn't been tested against measurement."], "values": {"unscreened_plasma_energy_of_free_electrons_eV": 2.44, "least_unscreened_plasma_energy_over_polarisations_eV": 0.96, "polarisation_of_plasmon_and_onset": "across c", "lowest_plasmon_eV": 11.34, "interband_onset_eV": null, "reflectance_percent": {"450 nm": 35, "550 nm": 20, "633 nm": 28, "650 nm": 31}, "permittivity_at_633_nm": {"ε1": 2.1, "ε2": 6.1}, "dip_in_reflectance": {"wavelength_nm": 570, "reflectance_percent": 19}, "interband_ε2": {"0.5 eV": 37, "0.75 eV": 25, "1 eV": 12, "1.25 eV": 6.9, "1.5 eV": 5.7, "2 eV": 5.3, "3 eV": 9.4, "5 eV": 8.3}, "colour_CIELAB": {"L*": 54, "a*": 11, "b*": -18, "C*": 20}, "sunlight_absorbed_by_an_opaque_piece_percent": 60, "daylight_through_a_10_nm_film_percent": 66, "width_of_hyperbolic_range_eV": 0.0, "absorption_of_a_small_sphere_in_water_um2_per_um3": {"400 to 700 nm": 11, "700 to 1350 nm": 11}, "mean_interband_ε2_from_800_to_2500_nm": 15}, "structure": {"cell": {"a": 4.145, "c": 22.517}, "sites": [["La", "6c", 0, 0, 0.2643], ["Ir", "3a", 0, 0, 0], ["Cl", "3b", 0, 0, 0.5]], "relaxed_in": "r²SCAN+rVV10", "starting_structure": "a calculated one from the Alexandria database"}, "ground_state": {"method": "r²SCAN+rVV10", "program": "dft", "energy_above_hull_meV_per_atom": 0, "magnetic_order": "none"}, "notes_on_the_results": {"notes": ["The free electrons' plasma energy is 2.44 eV (2.9 across c and 1.0 along c). The plasmon is given for light polarised across c, where the crystal conducts best. That polarisation's ε₁ first rises through zero at 1.59 eV, but with an ε₂ of 6.6 that is too damped to count as a plasmon. The lowest zero that is sharp, or has little loss, is the plasmon at 11.34 eV. By axis, the lowest plasmons are: none under 8 eV (a zero at 1.59 eV is too damped) across c and 7.78 eV (a zero at 0.23 eV is too damped) along c.", "Up to 8 eV, the mean ε₂ of the transitions between bands has local peaks of 8.9 at 1.8 eV, 13 at 3.9 eV and 6.8 at 6.5 eV. For light polarised across c, the ε₂ of the transitions between bands is already over 1 at 0.3 eV, the lowest energy that is looked at, so no onset is given. A clear window, in which it stays under 1 just above the plasmon, is looked for only where the plasmon lies under 5 eV.", "At 633 nm, by axis, ε is 1.5 + 4.6i across c and 3.4 + 9.1i along c. Depending on the polarisation, it reflects 24% across c and 35% along c, a contrast of 11 points.", "Between 0.5 and 5 eV, a small sphere of it in water absorbs with its most prominent peak at 1.94 eV, where its cross-section for each volume is 19 μm² per μm³ and ε is 1.4 + 4.8i for the polarisation that absorbs most. By 5 eV that cross-section has risen further, to 64. The sphere's plasmon needs ε₁ near −3.5 and a small ε₂.", "From 0.3 eV, the lowest energy that is looked at, to 1.59 eV, ε₁ is negative for one polarisation and positive for another, and that is the widest of several such stretches. But to count as hyperbolic it has to be larger in size than ε₂ in both, and no such range is 0.05 eV wide. Within that stretch it comes nearest at 1.12 eV, where ε is −12 + 12i across c and 12 + 3.7i along c."]}, "run_times": {"this_property": ["r²SCAN+rVV10 single point with independent-particle optics (4 atoms, 578 k-points, 289-point k-mesh for the optics, 85 bands, k·p interpolation between the k-points): 45 s on 4 vCPUs (Intel Xeon)."]}}